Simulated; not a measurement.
{"formula": "Ba3HfS5", "space_group": "I4/mcm", "property": "refractive index and optical absorption", "method": {"name": "r²SCAN+rVV10 by independent particles, moved to HSE06's gap, without excitons, local fields, phonons or spin–orbit coupling", "program": "dft", "known_error": "In our tests on 54 crystals with direct gaps over 1.2 eV, it missed the refractive index measured below the gap by 3% on average, while Abbe numbers were about a quarter too high, and absorption near the edge was often only half the measured."}, "notes": ["The onsets share the error of HSE06's gap. In our tests on 150 semiconductors to which it gave 1 to 4 eV, HSE06 missed the measured gap by 0.3 eV on average, and was up to about 1 eV too narrow in ionic ones.", "Coordinates of k are in the reciprocal axes of the conventional cell.", "The remaining notes are on the crystal's structure and ground state.", "The gap in r²SCAN+rVV10 is typically 20 to 30% too narrow, by our tests."], "structure": {"cell": {"a": 8.427, "c": 14.38}, "sites": [["Ba", "4a", 0, 0, 0.25], ["Ba", "8h", 0.1606, 0.6606, 0], ["Hf", "4b", 0, 0.5, 0.25], ["S", "4c", 0, 0, 0], ["S", "16l", 0.1554, 0.6554, 0.3507]], "relaxed_in": "r²SCAN+rVV10", "starting_structure": "a calculated one from the Alexandria database"}, "values": {"refractive_index_at_long_wavelengths": 2.29, "electronic_permittivity": 5.25, "refractive_index_at_589_nm": 2.43, "refractive_index_at_589_nm_by_polarisation": {"across c": 2.42, "along c": 2.44}, "birefringence_at_long_wavelengths": 0.023, "birefringence_at_589_nm": 0.03, "abbe_number": null, "onset_of_direct_absorption_at_1_per_μm_eV": 3.06, "onset_above_band_gap_eV": 0.63, "onset_of_direct_absorption_at_10_per_μm_eV": 3.58, "direct_absorption_at_589_nm_per_μm": 0, "efficiency_of_an_ideal_solar_cell_0.5_μm_thick_by_direct_absorption_percent": 4.3}, "ground_state": {"method": "r²SCAN+rVV10", "program": "dft", "energy_above_hull_meV_per_atom": 75, "magnetic_order": "none"}, "notes_on_the_results": {"notes": ["Every transition is moved up by 0.54 eV, which makes the least direct gap 2.43 eV, as in HSE06. That is also its band gap.", "The transition across r²SCAN+rVV10's least direct gap, at the zone-boundary point k = (0, 0, 1), is forbidden or nearly so: its Kane energy 2|p|²/m is under 0.01 eV. The first transition at that point whose mean Kane energy is 1 eV or more lies 1.16 eV higher.", "Direct absorption that is under 1 per μm, but can still matter in a thick piece, begins at the least direct gap of 2.43 eV.", "Some polarisation reaches 1 per μm at 3.02 eV, and at 3.18 eV all of them do, a spread of 0.16 eV. By axis, it is first reached at 3.02 eV across c and 3.18 eV along c.", "Up to 9 eV, the mean ε₂, smoothed by 0.1 eV, has peaks of 4.4 at 3.8 eV, 6.8 at 5.9 eV and 6.6 at 7.4 eV.", "The mean index rises by 0.1211 from 656 to 486 nm, for an Abbe number of 11.8, which doesn't count, since the crystal absorbs at or near those wavelengths.", "Sunlight (AM1.5G) offers 7.2 mA/cm² above the band gap of 2.43 eV, of which a film 500 nm thick on a mirror, with no reflection at its front, absorbs 2.2. With only the radiative loss of a perfect absorber with that gap, a film's efficiency would be 4.3%."]}, "run_times": {"this_property": ["HSE06 single point with band energies (18 atoms, 16 k-points, bands at 3 k-points): 27 s on 16 vCPUs (AMD EPYC).", "r²SCAN+rVV10 single point with independent-particle optics (18 atoms, 32 k-points, 217 bands, k·p interpolation between the k-points): 1.7 min on 4 vCPUs (AMD EPYC).", "r²SCAN+rVV10 single point with independent-particle optics (18 atoms, 32 k-points, 1 k-point for the optics, 74 empty bands): 50 s on 4 vCPUs (AMD EPYC).", "Together these used 17 vCPU-minutes."]}}